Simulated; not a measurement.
{"formula": "FeSn2(BO3)2", "space_group": "C2/m", "property": "effective masses", "method": {"name": "r²SCAN+U+rVV10 without spin–orbit coupling or phonons, as the bare bands' conductivity masses, averaged over each edge's carriers at 300 K", "program": "The DFT code and BoltzTraP2 26.3.1"}, "notes": ["The layers lie in the ab plane.", "A carrier's mass is the harmonic mean over directions.", "The distance to the next band is the least at one k-point, among the states within 0.1 eV of the edge.", "The masses are averaged over magnetic domains.", "The moments are held in their order, which a real crystal may have lost at 300 K. Another order, even of nearly the same energy, can halve or double a heavy mass.", "Values are capped at 50 mₑ. A heavier mass is only rough, and the interpolation's noise can make it far too light.", "These masses can depend strongly on the U, and with the same U two codes differed by a quarter in one of our tests. Real carriers in such a crystal may hop as small polarons, which are left out.", "The remaining notes are on the crystal's structure and ground state.", "In our tests on oxides, the gap in r²SCAN with a U missed measured ones by 0.5 eV on average, and was about as often too wide as too narrow.", "r²SCAN+U+rVV10 can choose the wrong magnetic order, or give one to a crystal that really has none."], "caution": "Some of these results are doubtful; see the notes after them.", "structure": {"cell": {"a": 8.021, "b": 5.64, "c": 6.283, "beta": 96.93}, "sites": [["Fe", "2a", 0, 0, 0], ["Sn", "4i", 0.2901, 0, 0.6714], ["B", "4i", 0.3982, 0, 0.1517], ["O", "4i", 0.2568, 0, 0.0064], ["O", "8j", -0.0192, 0.2938, 0.2241]], "relaxed_in": "r²SCAN+U+rVV10 (U = 2.5 eV on Fe)", "starting_structure": "a calculated one from the Open Quantum Materials Database"}, "values": {"electron_mass_mₑ": 0.47, "electron_masses_by_direction_mₑ": {"along b": 0.24, "at 26° from the normal to the bc plane": 0.65, "at 26° from c": 1.3}, "electron_mass_within_layers_mₑ": 0.37, "electron_density_of_states_mass_mₑ": 0.57, "effective_density_of_conduction_states_at_300_K_per_cm3": 1.1e+19, "distance_to_the_next_conduction_band_of_its_spin_eV": 1.48, "hole_mass_mₑ": 25, "hole_masses_by_direction_mₑ": {"along b": 14, "at 2° from c": 30, "at 2° from the normal to the bc plane": "over 50"}, "hole_mass_within_layers_mₑ": 23, "hole_density_of_states_mass_mₑ": 13, "effective_density_of_valence_states_at_300_K_per_cm3": 1.2e+21, "distance_to_the_next_valence_band_of_its_spin_eV": 0.62}, "ground_state": {"method": "r²SCAN+U+rVV10", "program": "dft", "energy_above_hull_meV_per_atom": 152, "magnetic_order": "antiferromagnetic"}, "notes_on_the_results": {"notes": ["Holes: 13.9 mₑ along b, 29.6 at 2° from c and 63 at 2° from the normal to the bc plane, with a harmonic mean of 24.7. Within the layers the mass runs from 13.9 mₑ along b to 61 along a, with a harmonic mean of 22.7, or 21.8 with the heavier counted as 50. Their density-of-states mass, with all bands and valleys, is 13.5 mₑ. At the edge's own wavevector, the next band of its spin lies 1.07 eV lower. Among the states within 0.1 eV of the edge, that vertical distance falls to about 0.62 eV.", "The magnetic cell is twice as large as the crystal's primitive cell. That folds the bands, so the next band can be the same one, brought from another wavevector.", "The remaining notes are on the crystal's structure and ground state.", "The crystal's relaxation moved far from the starting structure."], "on_the_method": {"known_error": "We have no test on magnets or on bands as narrow as its holes', whose masses depend strongly on the functional and the U, and whose real carriers often hop as small polarons."}}, "run_times": {"this_property": ["r²SCAN+U+rVV10 single point with band energies, 5 runs (22 atoms, 144 k-points, spin-polarised): from 20 s (bands at 106 k-points) to 61 s (bands at 320 k-points) on 16 vCPUs (AMD EPYC), summing to 3.6 min.", "BoltzTraP2, band interpolation and Boltzmann transport (22 atoms, 4 bands, 628 irreducible k-points): 13 s on 4 vCPUs (Intel Xeon).", "Together these used 59 vCPU-minutes."]}}